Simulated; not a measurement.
{"material": "amorphous SiO₂/largely crystalline HfO₂ with an oxide layer of 75% Dy and 25% Ge", "family": "dipole layers between amorphous silica and largely crystalline hafnia", "design": {"dopant": "Ge", "codopant": "Dy", "share": 75}, "added_cations_1e14_per_cm2": {"Dy": 5.44, "Ge": 1.81}, "method": "Learned potentials made this structure. NEP89 quenched the two films, and PET-MAD relaxed them, and then, with every mass set to 25 u, melted the middle of the stack at 5000 K, held it at 3200 K for 4.5 ps, cooled it to 1400 K in 9 ps and then to 100 K, and relaxed it. r²SCAN in our DFT code at 500 eV (PAW, Γ point, dipole correction) then relaxed it for up to 12 steps, towards 0.12 eV/Å. Atoms tagged 0 stayed where the potentials put them, and those tagged 2 moved as one body. The undoped stacks' and crystalline oxides' values were calculated beforehand in our DFT code, with the same PAW files. A threshold shift is the vacuum step of a blank, which is the same stack with a layer of HfO₂, less this stack's. The learned potential is poor for open 4f shells, so it melted Y in place of Dy, and only the DFT relaxation tells the two apart. There Dy is trivalent, with its 4f electrons held in the core, so their levels are left out of the gap.", "check_against_measurements": "This method missed its check: for six elements, differences between mean shifts were 0.32 V off, where 0.25 was allowed and predicting no change gives 0.44. That supports a large change's direction, and not its size. The other quantities are unchecked. Measured with Dy alone, in other stacks: about −0.25 V from a 1 nm cap, of which an unknown share reached the interface (Van Elshocht et al., Journal of Vacuum Science and Technology B 27, 209, 2009). No measured shift was compared for Ge.", "limits": "There is no silicon channel, gate metal or fixed charge, and the layer was put at the interface by hand. The potentials have no explicit long-range electrostatics. PET-MAD's energies favour large dipoles more than r²SCAN's do, so it probably exaggerates differences between layers. The slab's free faces can set its gap. The melt's height is fixed by an assumed volume for each oxide, which the added thickness mostly repeats.", "note": "This is one small glass. Its step scatters from glass to glass by 0.6 to 1.2 V, depending on the layer, so only the mean of many is a prediction. A state's shares are as our DFT code divides it among the atoms, and another division would give other shares.", "caution": "Some of these results are doubtful; see the notes after them.", "zero_of_the_shifts": "The blank only adds HfO₂ to HfO₂, which should shift nothing, yet its vacuum step lies 0.26 ± 0.05 V from that of the stack with no layer, for an unknown cause. So the zero of these shifts is unsure by about that much, and those from the blank were mostly more negative than the measured ones.", "threshold_shift_of_all_cells_V": {"mean": -0.312, "standard_error": 0.073, "cells": 125, "mean_from_the_stack_with_no_layer": -0.043}, "r2SCAN": {"vacuum_step_hafnia_less_silica_eV": -0.367, "slab_gap_eV": 3.991, "highest_filled_state_shares": {"Si": 0.0, "O": 0.95, "Hf": 0.05, "Dy": 0.0, "Ge": 0.0}, "lowest_empty_state_shares": {"Si": 0.03, "O": 0.57, "Hf": 0.23, "Dy": 0.1, "Ge": 0.07}, "threshold_shift_V": -0.03, "largest_force_left_eV_per_angstrom": 0.085, "dopants": {"Dy": {"effective_coordination_number": 5.49, "oxygen_bond_angstrom": 2.28, "share_of_its_oxygens_on_Si": 0.43, "share_of_its_oxygens_on_Hf": 0.64}, "Ge": {"effective_coordination_number": 3.93, "oxygen_bond_angstrom": 1.754, "share_of_its_oxygens_on_Si": 0.25, "share_of_its_oxygens_on_Hf": 0.5}}, "Si_O_Si_bridges": 42, "oxygens_on_one_Si": 12, "O_O_bonds": 0}, "structure_from_the_learned_potentials": {"cell_angstrom": [10.5, 10.5, 30.0], "elements": "Si O O Si Si Si Si O O Si Si O Si O O O O O O Si O O Si O O O O Si O Si O Si O O O O O O Si O O O Si O Si O Si Si O Si O Si Si O O Si O O O O O O O Si O Si O O O O O O O O O O Hf O O O O O O Hf Hf O Hf Hf Hf Hf O Hf O O Hf Hf Hf O O O O O O Hf Hf O O O O O O O Hf O O Hf O O O O O Hf O Hf O O O O O O O Hf O Hf O Hf Hf O O O Hf O Hf Hf Dy O O Dy Ge O O O Dy O O O O Dy O O O Ge Dy Dy O", "tags": "111001111100101010001101100110101000101010111000011100101001101101110101111211211211111112111211211121221121112122111221211122121221121121112211111111111111111111111", "positions_angstrom": [[1.288, 6.222, 14.378], [4.684, 4.631, 10.583], [3.419, 7.702, 11.127], [3.596, 3.694, 6.556], [5.059, 10.08, 8.376], [1.785, 3.22, 13.973], [3.362, 2.12, 11.934], [8.682, 8.65, 11.049], [1.324, 5.018, 17.405], [1.893, 7.225, 11.395], [6.963, 6.134, 8.143], [6.933, 4.547, 8.434], [10.114, 9.432, 10.951], [4.485, 0.013, 5.166], [7.304, 6.721, 12.167], [4.47, 0.942, 7.68], [1.573, 6.983, 12.992], [0.477, 1.61, 7.823], [4.698, 9.013, 7.228], [1.615, 8.083, 7.015], [4.696, 7.887, 13.99], [10.16, 5.771, 9.29], [4.222, 6.594, 6.509], [2.756, 3.439, 12.696], [7.694, 3.772, 10.819], [10.227, 4.294, 7.165], [6.672, 10.283, 8.543], [4.42, 8.961, 11.099], [8.108, 1.446, 17.241], [5.058, 1.201, 6.163], [6.27, 2.091, 14.834], [3.952, 9.093, 5.764], [10.068, 10.42, 9.678], [4.401, 7.62, 5.228], [2.312, 8.982, 5.806], [0.42, 6.954, 6.943], [9.116, 10.384, 15.414], [8.428, 6.353, 7.441], [4.415, 3.378, 9.611], [5.656, 6.439, 7.251], [0.831, 8.35, 10.89], [4.059, 3.789, 8.104], [4.676, 9.507, 13.906], [3.385, 2.346, 10.356], [7.194, 3.243, 9.361], [4.502, 2.638, 5.712], [7.608, 0.792, 7.644], [0.862, 3.185, 7.64], [8.03, 2.126, 8.515], [7.316, 7.778, 10.919], [1.004, 4.619, 14.272], [0.674, 4.788, 10.136], [9.959, 5.845, 7.682], [2.048, 3.235, 6.54], [10.382, 10.352, 12.295], [10.395, 0.1, 8.077], [7.029, 7.007, 9.528], [1.39, 3.783, 9.067], [3.802, 5.15, 5.908], [4.248, 9.806, 9.742], [4.045, 9.768, 12.454], [8.996, 0.065, 7.215], [2.306, 0.926, 12.219], [6.228, 1.383, 13.335], [0.916, 9.347, 7.816], [1.061, 0.547, 13.182], [5.78, 2.489, 9.576], [5.999, 8.67, 11.198], [6.688, 1.162, 6.328], [2.701, 2.601, 15.128], [2.917, 7.122, 7.424], [10.498, 4.036, 11.353], [1.444, 0.873, 20.818], [6.474, 3.677, 17.566], [8.884, 9.903, 20.283], [6.74, 0.287, 24.834], [9.597, 8.124, 19.178], [9.197, 7.551, 21.119], [8.67, 6.063, 23.194], [1.193, 3.756, 20.189], [4.892, 1.247, 17.252], [9.934, 4.023, 22.453], [6.473, 8.279, 20.924], [7.314, 3.742, 15.589], [9.893, 5.871, 17.211], [0.006, 6.886, 15.169], [4.932, 2.693, 18.748], [5.195, 6.46, 20.423], [0.094, 2.381, 21.319], [5.267, 5.863, 23.704], [0.846, 8.767, 20.137], [5.608, 2.331, 21.842], [3.828, 10.27, 20.834], [3.58, 9.455, 23.662], [5.534, 9.776, 20.066], [10.325, 5.946, 21.91], [7.606, 7.641, 22.488], [3.969, 2.547, 20.573], [6.115, 3.84, 20.152], [10.013, 9.905, 18.044], [6.652, 4.865, 24.678], [0.624, 1.743, 16.677], [0.372, 7.564, 22.958], [5.5, 9.906, 23.644], [0.926, 3.233, 18.214], [6.376, 5.982, 21.996], [7.414, 2.73, 22.744], [3.853, 7.328, 21.593], [9.504, 5.879, 19.303], [0.692, 7.484, 17.8], [1.992, 2.526, 22.579], [8.985, 2.789, 15.083], [2.744, 0.598, 22.407], [6.065, 7.934, 23.814], [6.703, 8.277, 15.723], [8.373, 0.984, 19.209], [2.822, 2.418, 18.047], [6.385, 0.319, 22.027], [4.626, 4.15, 22.681], [8.095, 5.555, 16.107], [3.513, 6.595, 24.206], [2.87, 4.056, 21.546], [3.652, 5.286, 19.662], [1.19, 10.434, 19.082], [8.548, 9.321, 23.105], [9.892, 0.855, 22.549], [2.196, 10.007, 17.386], [8.904, 2.45, 24.784], [9.422, 3.9, 17.718], [1.84, 5.689, 22.172], [4.46, 1.341, 23.23], [7.774, 4.363, 19.097], [8.61, 7.608, 17.5], [8.182, 0.979, 23.665], [4.753, 8.009, 19.0], [10.19, 9.361, 21.959], [8.306, 4.106, 23.879], [8.587, 2.759, 20.209], [4.686, 6.721, 16.825], [6.222, 1.286, 19.659], [2.463, 7.722, 22.962], [1.458, 9.653, 22.71], [6.464, 7.661, 17.642], [3.042, 1.076, 16.388], [0.329, 9.108, 16.122], [2.645, 6.429, 15.302], [7.542, 1.608, 12.516], [6.153, 4.81, 12.048], [9.5, 1.452, 16.089], [5.572, 5.434, 14.468], [4.875, 1.932, 12.576], [10.409, 1.621, 19.203], [6.565, 0.08, 16.155], [0.573, 2.115, 13.59], [7.717, 4.494, 13.678], [6.712, 9.603, 18.224], [6.152, 10.266, 13.781], [7.622, 6.788, 14.386], [4.154, 10.204, 15.253], [1.805, 5.825, 10.658], [6.767, 6.165, 18.984], [4.416, 6.575, 15.116], [9.085, 3.092, 12.601], [2.78, 6.598, 18.109], [1.418, 10.27, 14.539]]}, "structure_after_r2SCAN": {"cell_angstrom": [10.5, 10.5, 30.0], "elements": "Si O O Si Si Si Si O O Si Si O Si O O O O O O Si O O Si O O O O Si O Si O Si O O O O O O Si O O O Si O Si O Si Si O Si O Si Si O O Si O O O O O O O Si O Si O O O O O O O O O O Hf O O O O O O Hf Hf O Hf Hf Hf Hf O Hf O O Hf Hf Hf O O O O O O Hf Hf O O O O O O O Hf O O Hf O O O O O Hf O Hf O O O O O O O Hf O Hf O Hf Hf O O O Hf O Hf Hf Dy O O Dy Ge O O O Dy O O O O Dy O O O Ge Dy Dy O", "tags": "111001111100101010001101100110101000101010111000011100101001101101110101111211211211111112111211211121221121112122111221211122121221121121112211111111111111111111111", "positions_angstrom": [[1.086, 6.196, 14.308], [4.654, 4.62, 10.573], [3.371, 7.691, 11.178], [3.596, 3.694, 6.556], [5.059, 10.08, 8.376], [1.673, 3.236, 13.872], [3.354, 2.138, 11.927], [8.661, 8.607, 11.047], [1.007, 4.896, 17.275], [1.839, 7.214, 11.382], [6.963, 6.134, 8.143], [6.933, 4.547, 8.434], [10.09, 9.387, 10.921], [4.485, 0.013, 5.166], [7.338, 6.586, 12.126], [4.47, 0.942, 7.68], [1.406, 7.018, 12.963], [0.477, 1.61, 7.823], [4.698, 9.013, 7.228], [1.615, 8.083, 7.015], [4.186, 8.054, 13.975], [10.164, 5.774, 9.287], [4.222, 6.594, 6.509], [2.723, 3.461, 12.662], [7.657, 3.761, 10.835], [10.227, 4.294, 7.165], [6.672, 10.283, 8.543], [4.416, 8.909, 11.073], [7.943, 1.337, 17.006], [5.058, 1.201, 6.163], [6.257, 2.05, 14.849], [3.952, 9.093, 5.764], [10.044, 10.407, 9.671], [4.401, 7.62, 5.228], [2.312, 8.982, 5.806], [0.42, 6.954, 6.943], [9.086, 10.127, 15.231], [8.428, 6.353, 7.441], [4.405, 3.366, 9.605], [5.656, 6.439, 7.251], [0.804, 8.314, 10.79], [4.059, 3.789, 8.104], [4.522, 9.609, 13.807], [3.384, 2.321, 10.344], [7.187, 3.243, 9.367], [4.502, 2.638, 5.712], [7.608, 0.792, 7.644], [0.862, 3.185, 7.64], [8.03, 2.126, 8.515], [7.313, 7.698, 10.935], [0.828, 4.606, 14.118], [0.659, 4.776, 10.136], [9.959, 5.845, 7.682], [2.048, 3.235, 6.54], [10.411, 10.262, 12.278], [10.395, 0.1, 8.077], [7.016, 7.021, 9.503], [1.39, 3.783, 9.067], [3.802, 5.15, 5.908], [4.256, 9.726, 9.708], [4.061, 9.881, 12.303], [8.996, 0.065, 7.215], [2.308, 0.94, 12.235], [6.21, 1.386, 13.332], [0.916, 9.347, 7.816], [1.031, 0.555, 13.141], [5.773, 2.486, 9.567], [5.971, 8.547, 11.259], [6.688, 1.162, 6.328], [2.494, 2.665, 15.118], [2.917, 7.122, 7.424], [10.456, 4.019, 11.326], [1.112, 0.814, 20.703], [6.256, 3.504, 17.546], [8.612, 9.864, 20.126], [6.425, 0.216, 24.699], [9.367, 8.091, 19.047], [8.887, 7.489, 20.965], [8.355, 5.992, 23.058], [0.892, 3.656, 20.052], [4.574, 1.164, 17.22], [9.619, 3.952, 22.317], [6.135, 8.229, 20.818], [7.464, 3.522, 15.771], [9.611, 5.802, 17.142], [-0.234, 6.796, 15.088], [4.624, 2.632, 18.657], [4.886, 6.4, 20.281], [-0.25, 2.306, 21.181], [4.953, 5.793, 23.568], [0.574, 8.739, 20.025], [5.298, 2.274, 21.726], [3.489, 10.206, 20.644], [3.266, 9.384, 23.526], [5.231, 9.723, 19.93], [10.007, 5.879, 21.783], [7.292, 7.571, 22.352], [3.658, 2.466, 20.466], [5.8, 3.8, 20.083], [9.834, 9.806, 17.894], [6.337, 4.794, 24.542], [0.462, 1.547, 16.621], [0.057, 7.493, 22.822], [5.185, 9.835, 23.508], [0.646, 3.118, 18.096], [6.06, 5.922, 21.858], [7.099, 2.659, 22.609], [3.523, 7.24, 21.439], [9.242, 5.719, 19.196], [0.451, 7.369, 17.732], [1.677, 2.456, 22.443], [9.019, 2.574, 14.937], [2.429, 0.527, 22.271], [5.751, 7.863, 23.678], [6.359, 8.217, 15.617], [8.072, 0.896, 19.029], [2.5, 2.311, 17.987], [6.07, 0.248, 21.891], [4.311, 4.079, 22.545], [7.74, 5.519, 16.161], [3.199, 6.524, 24.07], [2.546, 3.972, 21.434], [3.388, 5.185, 19.462], [0.98, 10.384, 18.956], [8.234, 9.25, 22.97], [9.578, 0.784, 22.414], [2.023, 9.858, 17.287], [8.59, 2.38, 24.648], [9.04, 3.789, 17.444], [1.526, 5.618, 22.036], [4.146, 1.27, 23.095], [7.449, 4.293, 19.041], [8.369, 7.568, 17.391], [7.867, 0.908, 23.529], [4.502, 7.945, 18.839], [9.883, 9.302, 21.831], [7.991, 4.035, 23.743], [8.29, 2.672, 20.066], [4.504, 6.552, 16.697], [5.943, 1.239, 19.552], [2.149, 7.651, 22.826], [1.144, 9.582, 22.574], [6.227, 7.588, 17.533], [2.715, 1.014, 16.259], [0.254, 8.964, 16.025], [2.412, 6.413, 15.286], [7.514, 1.582, 12.495], [6.055, 4.721, 12.112], [9.393, 1.178, 15.908], [5.33, 5.658, 14.125], [4.87, 2.019, 12.589], [10.098, 1.537, 19.058], [6.198, 0.073, 16.114], [0.51, 2.113, 13.445], [7.618, 4.406, 13.828], [6.501, 9.561, 18.141], [6.056, 10.263, 13.753], [7.45, 6.696, 14.373], [4.018, 10.406, 15.101], [1.796, 5.793, 10.684], [6.508, 6.113, 18.902], [4.202, 6.648, 14.984], [9.011, 3.122, 12.605], [2.542, 6.455, 17.883], [1.384, 10.363, 14.56]]}, "notes_on_the_results": {"known_limit": "Where our DFT code holds a lanthanide's 4f shell in the core, it uses pslibrary's PAW files with an added f projector. That projector was set by agreement with VASP, so a repeat in VASP isn't wholly independent. "}, "run_times": ["melt and quench of 2 cells with the learned potential PET-MAD, 64 runs (165 atoms): 2,456 to 5,057 s each on 4 vCPUs (AMD EPYC, Intel Xeon).", "r²SCAN relaxation in our DFT code, 128 runs (165 atoms): 150 to 1,393 s each on 16 vCPUs (AMD EPYC, Intel Xeon).", "HSE06 single point in our DFT code, 3 runs (165 atoms): 461 to 1,679 s each on 16 vCPUs (AMD EPYC, Intel Xeon)."]}